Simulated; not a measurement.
{"formula": "CsKPuF6", "space_group": "P-31c", "property": "electric field gradients and quadrupole couplings", "method": {"name": "r²SCAN+U (U = 1 eV on Pu)", "program": "dft", "known_error": "In our tests on 74 crystals, none a known magnet or with a U, 83 quadrupole couplings lay typically 10% from the measured ones, but small ones can be far off, and in four salts with nearly degenerate d orbitals Fe's Mössbauer splittings were mostly 1.6 to 3 times too large."}, "notes": ["The gradients are for atoms at rest. Vzz is the tensor's principal value of largest size. A coupling is the size of eQVzz/h, for the isotope's tabulated quadrupole moment Q (Stone, IAEA, INDC(NDS)-0833, 2021).", "Spin–orbit coupling is left out, which can move the gradients at and beside Pu. In our tests it moved some heavy elements' by next to nothing, and Bi's in Bi₂Se₃ by over half.", "The remaining notes are on the crystal's structure and ground state.", "With spin–orbit coupling a gap in r²SCAN+U is usually too narrow, so it needn't be nearer the real one than the gap without.", "r²SCAN+U can choose the wrong magnetic order, or give one to a crystal that really has none."], "caution": "The crystal's structure or ground state is in some doubt; see the notes after the results.", "values": {"sites": {"Cs": {"Vzz_1e21_V_per_m2": 1.91, "asymmetry": 0.68, "isotope": "133Cs", "quadrupole_coupling_size_MHz": 0.159, "highest_NQR_line_MHz": 0.032}, "K": {"Vzz_1e21_V_per_m2": 1.74, "asymmetry": 0.37, "Vzz_axis": "along c", "isotope": "39K", "quadrupole_coupling_size_MHz": 2.54, "highest_NQR_line_MHz": 1.3}, "Pu": {"Vzz_1e21_V_per_m2": null}, "F": {"Vzz_1e21_V_per_m2": 3.56, "asymmetry": 0.02}}}, "structure": {"cell": {"a": 6.672, "c": 11.419}, "sites": [["Cs", "2b", 0, 0, 0], ["K", "2c", "1/3", "2/3", 0.25], ["Pu", "2d", "2/3", "1/3", 0.25], ["F", "12i", 0.0532, 0.4002, 0.6482]], "relaxed_in": "r²SCAN+U (U = 1 eV on Pu)", "starting_structure": "a calculated one from the Alexandria database"}, "ground_state": {"method": "r²SCAN+U", "program": "dft", "energy_above_hull_meV_per_atom": 69, "magnetic_order": "ferromagnetic", "kind_of_order_is_decided_in_this_method": false}, "notes_on_the_results": {"notes": ["In 10²¹ V/m², Vzz comes out as −41.9 (asymmetry 0.70) at Pu. That isn't given as a value, since the f shell may be partly filled, and this calculation can't be relied on for which of its orbitals are filled.", "The gradients are those of the magnetic state, whose order, uneven filling of the orbitals or slight distortion can give a site a gradient or an asymmetry that the structure's symmetry forbids. Where it makes a site's atoms differ, the largest is given. Vzz runs from +3.07 to +3.56 at F. An NQR line leaves out the hyperfine field of that order, which would split it.", "The remaining notes are on the crystal's structure and ground state.", "The ground state's moments on plutonium are the spins alone, without the orbital moments that spin–orbit coupling brings. The real moments on plutonium, and their order, may be quite different, or they may vanish.", "The magnetic order is undecided, since the lowest states are too close to rank with confidence.", "An order of the f orbitals strains the crystal by up to 1.4% and shifts atoms by up to 0.05 Å, which is averaged out in the structure that is given.", "The electrons with a U may settle in several states, and this is the lowest that a search found in this cell. An order of f orbitals can distort a crystal far more here than it really does."]}, "run_times": {"this_property": ["r²SCAN+U single point with electric field gradients (18 atoms, 108 k-points, spin-polarised): 42 s on 16 vCPUs (Intel Xeon)."]}}